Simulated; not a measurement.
{"formula": "ScNi4", "space_group": "C2/m", "property": "relaxed structure and formation energy", "method": {"name": "r²SCAN", "program": "dft", "known_error": "On magnetic metals in our tests, it missed measured formation enthalpies by 0.08 eV per atom and volumes by 2% on average. Its competing phases and elements may have used any of our builds. Put on one zero, their energies agreed within 0.13 meV per atom in nine of ten, but about one magnetic run in fifty ended in another state."}, "notes": ["A learned potential took the relaxation's first steps, and DFT finished it. No distortion of lower symmetry was looked for, except any that an order of spins or orbitals brings, so the crystal may be unstable against one.", "The hull is built from a list of measured and predicted phases of these elements, in the same method. Most of those were relaxed by a learned potential and then loosely by DFT, which in a few left the potential's cell as it was.", "In our tests the cohesive energies of 22 transition metals missed by 0.4 eV per atom on average, and a compound carries its elements' errors in proportion.", "The states at the Fermi level are averaged over about 0.1 eV.", "A label such as Sc1 counts that element's sites, in the structure's order.", "The formation energy is relative to hcp Sc (ferromagnetic in r²SCAN, unlike the real metal; the moments lower that metal by about 40 meV per Sc atom) and ferromagnetic fcc Ni.", "Our list of phases has no other structure of this formula, so none was compared."], "caution": "Some of these results are doubtful; see the notes after them.", "values": {"formation_energy_eV_per_atom": -0.329, "energy_above_hull_meV_per_atom": 0, "cohesive_energy_eV_per_atom": 4.86, "band_gap_eV": 0.0, "states_at_fermi_level_per_eV_per_atom": 0.8, "unenhanced_sommerfeld_coefficient_mJ_per_K2_per_mol_of_atoms": 1.88, "density_g_per_cm3": 7.45, "volume_Å3_per_atom": 12.47, "magnetic_order": "ferromagnetic", "kind_of_order_is_decided_in_this_method": false, "net_moment_μB_per_formula_unit": 1.14, "dimensions_of_bonding": 3, "is_polar": false, "nearest_neighbours_Å": {"Ni–Ni": 2.34, "Sc–Ni": 2.7}, "neighbours": {"Sc1": "18 Ni (6 at 2.70 to 2.71 and 12 at 3.05 to 3.07 Å) and 2 Sc at 3.50 Å", "Sc2": "14 Ni at 2.73 to 2.82 Å and 2 Sc at 3.30 and 3.50 Å", "Ni1": "9 Ni (6 at 2.38 to 2.39 and 3 at 2.70 to 2.71 Å) and 3 Sc (2 at 2.70 and 1 at 2.71 Å)", "Ni2": "8 Ni at 2.34 to 2.44 Å and 4 Sc at 2.79 to 3.07 Å [icosahedron]", "Ni3": "8 Ni at 2.38 to 2.73 Å and 4 Sc at 2.73 to 2.80 Å", "Ni4": "8 Ni at 2.34 to 2.44 Å and 4 Sc at 2.79 to 3.07 Å [icosahedron]"}, "lowest_mixture_of_other_formulas": [{"formula": "Sc2Ni7", "space_group": "C2/c", "share_of_atoms": 0.9, "formation_energy_eV_per_atom": -0.361, "structure_is_from": "our own calculations"}, {"formula": "Ni", "share_of_atoms": 0.1}], "energy_above_that_mixture_meV_per_atom": -5}, "structure": {"cell": {"a": 4.678, "b": 8.126, "c": 9.98, "beta": 99.52}, "sites": [["Sc", "2a", 0, 0, 0], ["Sc", "4i", 0.1276, 0, 0.3556], ["Ni", "4g", 0, 0.3332, 0], ["Ni", "4i", 0.4279, 0, 0.7995], ["Ni", "8j", 0.1405, 0.3322, 0.4065], ["Ni", "8j", 0.1822, 0.2512, 0.8003]], "relaxed_in": "r²SCAN", "before_relaxation": {"source": "a guess, made by putting other elements into another crystal's structure, and relaxing or resizing it with learned potentials", "space_group": "C2/m", "cell": {"a": 4.683, "b": 8.141, "c": 9.982, "beta": 99.49}, "sites": [["Sc", "2a", 0, 0, 0], ["Sc", "4i", 0.1261, 0, 0.3561], ["Ni", "4g", 0, 0.3346, 0], ["Ni", "4i", 0.4322, 0, 0.799], ["Ni", "8j", 0.1375, 0.3314, 0.4064], ["Ni", "8j", 0.1831, 0.2502, 0.8009]]}}, "notes_on_the_results": {"notes": ["The relaxed crystal is itself among the listed phases, one built by analogy with a form of ErNi₄.", "The magnetic order is undecided, since the lowest states are too close to rank with confidence. DFT often gives a metal weak moments that the real one lacks, so this one's may not be real."]}, "run_times": {"relaxation_and_ground_state": ["The learned potential PET-OMat, first guess at the structure, which DFT may not use (15 atoms): 7 s on 4 vCPUs (AMD EPYC).", "r²SCAN single point, 2 runs (15 atoms): 23 s (50 k-points, spin-polarised) and 33 s (192 k-points, light settings) on 4 vCPUs (Intel Xeon).", "r²SCAN single point, 21 runs (spin-polarised): from 12 s (15 atoms, 192 k-points, light settings) to 74 s (30 atoms, 300 k-points) on 16 vCPUs, summing to 12 min.", "r²SCAN relaxation, 3 runs (spin-polarised, 4 steps): from 31 s (15 atoms, 256 k-points) to 88 s (30 atoms, 300 k-points) on 16 vCPUs (AMD EPYC), summing to 2.6 min.", "r²SCAN single point, 16 runs (spin-polarised, light settings): from 67 s (15 atoms, 192 k-points) to 5.1 min (30 atoms, 120 k-points) on 16 vCPUs, summing to 41 min.", "r²SCAN single point with band energies (15 atoms, 600 k-points, bands at 324 k-points, spin-polarised): 2.8 min on 16 vCPUs (Intel Xeon).", "Together these used 16 vCPU-hours."]}}